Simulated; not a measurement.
{"formula": "BaCaZnIn", "space_group": "F-43m", "property": "orbital make-up of the electronic states", "method": {"name": "r²SCAN, with Löwdin's projections of the states", "program": "our DFT code", "known_error": "In our tests on 61 crystals, our DFT code and VASP agreed within 0.05 eV on a centre and 1 point on a share nine times in ten, but another choice of orbitals often changes a share by 10 to 60% of itself, and typically moves a centre by 0.1 eV, or by 0.3 for an early metal's d and 0.7 for a metal's p."}, "notes": ["Our DFT code projects the states on free atoms' orbitals, made orthogonal by Löwdin's method, and our own script averages over energy, so counts and shares are approximate.", "A shell's centre is the mean energy of the middle 80% of its filled states, over all its element's atoms, and its marks are the means around their 10% and 90% points. Its count includes its share of the bonds, so a formally empty shell has one too.", "In our tests against measurement (in arXiv:1505.05245 and arXiv:2007.11150), r²SCAN put the d states of Zn and Cd 1.6 to 3.2 eV too high.", "Energies are from the Fermi level, and states are counted down to −17 eV. A shell may have gaps between its marks, so its centre is a mean and needn't be a level. Weight in a distant band can pull a mark far out, and the centre too.", "Densities of states are of both spins, and are converged to about 5%, except beside narrow peaks and in dips. Those at the Fermi level are averaged over about 0.1 eV, so beside a steep edge they take in its tail.", "The rest of the states lies in shells that aren't named, such as most elements' outer s, or in no orbital, as between the atoms. Most metals' empty p shells aren't projected on, so their neighbours' counts and shares take in part of that weight.", "The empty d shells of Ba and Ca are projected on for the shares, and not for the counts.", "The d shells of Ba and Ca are wide enough to take in part of the neighbours' states, so their weight at the Fermi level can be too high.", "These states are calculated without spin–orbit coupling, which would split Ba 5p and In 5p."], "values": {"filled_shells": {"Ba 5p": {"electrons_per_atom": 6.0, "centre_eV": -13.57, "lower_mark_eV": -13.7, "upper_mark_eV": -13.4}, "Zn 3d": {"electrons_per_atom": 10.0, "centre_eV": -7.14, "lower_mark_eV": -7.2, "upper_mark_eV": -7.1}, "In 5s": {"electrons_per_atom": 1.7, "centre_eV": -4.98, "lower_mark_eV": -5.8, "upper_mark_eV": -3.4}, "In 5p": {"electrons_per_atom": 3.3, "centre_eV": -0.94, "lower_mark_eV": -3.7, "upper_mark_eV": -0.2}}, "states_at_the_fermi_level_per_eV_per_atom": 0.77, "mean_states_per_eV_per_atom_in_ranges_from_the_fermi_level": {"−1.5 to 0 eV": 0.72, "−0.3 to 0 eV": 0.71, "0 to 0.3 eV": 0.61, "0 to 1.5 eV": 0.54}, "shares_at_the_fermi_level_percent": {"In 5p": 45, "Ba 5d": 22, "Ca 3d": 16, "In 5s": 1, "the rest": 16}, "states_at_the_fermi_level_per_eV_per_atom_of_its_element": {"Ba 5d": 0.69, "Ca 3d": 0.48, "Zn 3d": 0.007, "In 5s": 0.03, "In 5p": 1.39}}, "structure": {"cell": {"a": 7.987}, "sites": [["Ba", "4a", 0, 0, 0], ["Ca", "4b", 0.5, 0.5, 0.5], ["Zn", "4c", 0.25, 0.25, 0.25], ["In", "4d", 0.75, 0.75, 0.75]], "relaxed_in": "r²SCAN", "starting_structure": "a calculated one from the Alexandria database"}, "ground_state": {"method": "r²SCAN", "program": "our DFT code", "energy_above_hull_meV_per_atom": 97, "magnetic_order": "none"}, "notes_on_the_results": {"notes": ["Within 1.5 eV of the Fermi level the density of states, per eV and atom and averaged over about 0.1 eV, is highest (0.99) at −0.60 eV. It stays above half of that from −1.18 to +0.23 eV. Within 1.5 eV of the Fermi level it is lowest (0.22) at +0.50 eV."]}, "run_times": {"this_property": ["Our DFT code, r²SCAN single point with density of states, 2 runs (4 atoms, 8×8×8 k-mesh, 14×14×14 k-mesh for the density of states): 24 to 25 s each on 4 vCPUs (AMD EPYC).", "Of these, the runs added for the analysis of the shells (methods run: r²SCAN) used 96 vCPU-seconds.", "Of these, the runs added for the analysis of the Fermi level (methods run: r²SCAN) used 1.7 vCPU-minutes.", "A calculation may also rest on runs that weren't added for it."]}}